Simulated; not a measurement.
{"formula": "WZn7", "space_group": "Fm-3m", "property": "relaxed structure and formation energy", "method": {"name": "r²SCAN", "program": "dft", "known_error": "On alloys and other crystals with few anions or none in our tests, it missed measured formation enthalpies by 0.05 eV per atom and volumes by 1.5% on average. Its competing phases and elements may have used any of our builds. Put on one zero, their energies agreed within 0.13 meV per atom in nine of ten, but about one magnetic run in fifty ended in another state."}, "notes": ["A learned potential took the relaxation's first steps, and DFT finished it. No distortion of lower symmetry was looked for, except any that an order of spins or orbitals brings, so the crystal may be unstable against one.", "The values with spin–orbit coupling rest on a further run, with no atom moved. All the others leave it out.", "The hull is built from a list of measured and predicted phases of these elements, in the same method. Most of those were relaxed by a learned potential and then loosely by DFT, which in a few left the potential's cell as it was.", "In our tests the cohesive energies of 22 transition metals missed by 0.4 eV per atom on average, and a compound carries its elements' errors in proportion.", "The states at the Fermi level are averaged over about 0.1 eV.", "A label such as Zn1 counts that element's sites, in the structure's order.", "The formation energy is relative to bcc W and hcp Zn.", "Our list of phases has no other structure of this formula, so none was compared."], "values": {"formation_energy_eV_per_atom": 0.06, "energy_above_hull_meV_per_atom": 60, "cohesive_energy_eV_per_atom": 2.22, "band_gap_eV": 0.0, "states_at_fermi_level_per_eV_per_atom": 0.24, "unenhanced_sommerfeld_coefficient_mJ_per_K2_per_mol_of_atoms": 0.57, "density_g_per_cm3": 9.34, "volume_Å3_per_atom": 14.26, "magnetic_order": "none", "formation_energy_with_spin_orbit_eV_per_atom": 0.066, "band_gap_with_spin_orbit_eV": 0.0, "states_at_fermi_level_with_spin_orbit_per_eV_per_atom": 0.24, "dimensions_of_bonding": 3, "is_polar": false, "nearest_neighbours_Å": {"W–Zn": 2.72, "Zn–Zn": 2.72}, "neighbours": {"W": "12 Zn at 2.72 Å [cuboctahedron]", "Zn1": "12 Zn at 2.72 Å [cuboctahedron]", "Zn2": "2 W at 2.72 Å and 10 Zn at 2.72 Å [cuboctahedron]"}, "lowest_mixture_of_other_formulas": [{"formula": "Zn", "share_of_atoms": 0.875}, {"formula": "W", "share_of_atoms": 0.125}], "energy_above_that_mixture_meV_per_atom": 60}, "structure": {"cell": {"a": 7.699}, "sites": [["W", "4a", 0, 0, 0], ["Zn", "4b", 0.5, 0.5, 0.5], ["Zn", "24d", 0, 0.25, 0.25]], "relaxed_in": "r²SCAN", "before_relaxation": {"source": "a calculated one from the Alexandria database", "space_group": "Fm-3m", "cell": {"a": 7.803}, "sites": [["W", "4a", 0, 0, 0], ["Zn", "4b", 0.5, 0.5, 0.5], ["Zn", "24d", 0, 0.25, 0.25]]}}, "notes_on_the_results": {"notes": ["The relaxed crystal is itself among the listed phases, one built by analogy with a form of MoZn₇.", "No lower state came from starting with parallel or opposed spins.", "Its electrons could fill whole bands, but these overlap the next by at least 1.30 eV."]}, "run_times": {"relaxation_and_ground_state": ["The learned potential PET-MAD, first guess at the structure, which DFT may not use (8 atoms): 9 s on 4 vCPUs (AMD EPYC).", "r²SCAN single point, 8 runs (8 atoms): from 3 s (7×7×7 k-mesh, light settings) to 11 s (5×5×5 k-mesh, spin-polarised) on 4 vCPUs (Intel Xeon), summing to 52 s.", "r²SCAN single point, 2 runs (16 atoms, spin-polarised, light settings): 7 s (216 k-points) and 10 s (256 k-points) on 16 vCPUs (Intel Xeon).", "r²SCAN relaxation (8 atoms, 7×7×7 k-mesh, 4 steps): 11 s on 4 vCPUs (Intel Xeon).", "r²SCAN single point with band energies (8 atoms, 7×7×7 k-mesh, bands at 72 k-points): 7 s on 4 vCPUs (Intel Xeon).", "r²SCAN single point with density of states (8 atoms, 6×6×6 k-mesh, 12×12×12 k-mesh for the density of states): 7 s on 4 vCPUs (Intel Xeon).", "r²SCAN+SOC single point with density of states (8 atoms, 6×6×6 k-mesh, 12×12×12 k-mesh for the density of states): 8 s on 16 vCPUs (Intel Xeon).", "Together these used 12 vCPU-minutes."]}}